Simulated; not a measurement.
{"formula": "Ba2BiCoO6", "space_group": "I4/mmm", "property": "magnetic ground state among collinear orders", "method": {"name": "r²SCAN+U (U = 2.3 eV on Co)", "program": "dft", "known_error": "On oxides and halides with a U in our tests, it told rightly whether a magnet has a net moment or is an antiferromagnet in 158 of 184, missed measured ordered moments by 0.3 μB on average, and gave an order to 10 of 11 that really have none. Its competing phases and elements may have used any of our builds. Put on one zero, their energies agreed within 0.13 meV per atom in nine of ten, but about one magnetic run in fifty ended in another state."}, "notes": ["The moments are spins alone, and a site's is that within a sphere whose radius is about 0.4 of its atom's shortest bond.", "A label such as O1 counts that element's sites, in the structure's order.", "The values with spin–orbit coupling rest on a further run, with no atom moved and the spins started along c. All the others leave it out.", "In our tests on oxides, the gap in r²SCAN with a U missed measured ones by 0.5 eV on average, and was about as often too wide as too narrow."], "caution": "Some of these results are doubtful; see the notes after them.", "values": {"magnetic_order": "antiferromagnetic", "kind_of_order_is_decided_in_this_method": false, "net_moment_μB_per_formula_unit": 0.0, "site_moments_μB": {"Co": [2.86, -2.86], "O1": [0.17, -0.17], "O2": [0.02, -0.02]}, "with_spin_orbit": {"sizes_of_spin_moments_μB": {"Co": 2.86, "O": {"from": 0.01, "to": 0.17}}}, "without_it_on_the_same_k_points": {"sizes_of_spin_moments_μB": {"Co": 2.86, "O": {"from": 0.02, "to": 0.16}}}, "list_of_orders": [{"order": "the ground state's order (spins opposed in half of the Co–Co pairs at 5.82 Å and all at 5.93 Å)", "energy_meV_per_magnetic_atom": -119}, {"order": "spins opposed in all of the Co–Co pairs at 5.82 Å and none at 5.93 Å", "energy_meV_per_magnetic_atom": -105}, {"order": "spins opposed in half of the Co–Co pairs at 5.82 Å and half at 5.93 Å", "energy_meV_per_magnetic_atom": -76}, {"order": "parallel spins", "energy_meV_per_magnetic_atom": 0}]}, "structure": {"cell": {"a": 5.92, "c": 8.066}, "sites": [["Ba", "4d", 0, 0.5, 0.25], ["Bi", "2a", 0, 0, 0], ["Co", "2b", 0, 0, 0.5], ["O", "4e", 0, 0, 0.2686], ["O", "8h", 0.249, 0.249, 0]], "relaxed_in": "r²SCAN+U (U = 2.3 eV on Co)", "starting_structure": "a calculated one from the Alexandria database"}, "ground_state": {"method": "r²SCAN+U", "program": "dft", "energy_above_hull_meV_per_atom": 15}, "notes_on_the_results": {"notes": ["By their coarse meshes of k-points, the list's energies can be several meV off.", "The crystal's relaxation began in space group I4/m with 10 atoms in the primitive cell, and ended within 0.03 Å of the higher symmetry of space group I4/mmm.", "Spins are opposed in half of the Co–Co pairs at 5.81 Å and in all at 5.92 Å. The spins form alternating (110) layers, 4.2 Å apart.", "This is the lowest state found from five collinear starts. The list's distances and energies, per Co, are from rougher runs with fewer k-points, on the structure relaxed from parallel spins. With the two compared states relaxed and with the full k-points, this state lies 120 meV per Co below parallel spins. The list leaves out the state without moments, which lies at +1293. In the list, the state at 0 is a metal.", "In its magnetic order, a distortion strains the crystal by up to 0.2%, which is averaged out in the structure that is given.", "The electrons with a U may settle in several states, and this is the lowest that a search found in this cell."]}}